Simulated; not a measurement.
{"formula": "Li3Sc3HfS8", "space_group": "R-3m", "property": "band gap", "method": {"name": "HSE06, without phonons or spin–orbit coupling, but for the values that name the coupling", "program": "dft", "known_error": "In our tests on 150 semiconductors to which it gave 1 to 4 eV, HSE06 missed the measured gap by 0.3 eV on average, and was up to about 1 eV too narrow in ionic ones."}, "notes": ["The change that spin–orbit coupling makes to the gap is from HSE06 made self-consistent with it.", "In our tests on 16 gaps under 4 eV, HSE06 with the coupling was 0.2 eV narrower than measured on average, and it can be 1 eV narrower in an ionic crystal."], "values": {"band_gap_eV": 2.32, "gap_type": "direct", "valence_top_at": "Γ", "conduction_bottom_at": "Γ", "least_direct_gap_eV": 2.32, "band_gap_with_spin_orbit_eV": 2.26, "least_direct_gap_with_spin_orbit_eV": 2.26}, "structure": {"cell": {"a": 7.373, "c": 18.329}, "sites": [["Li", "9d", 0.5, 0, 0.5], ["Sc", "9e", 0.5, 0, 0], ["Hf", "3a", 0, 0, 0], ["S", "6c", 0, 0, 0.2538], ["S", "18h", 0.1643, 0.8357, 0.0787]], "relaxed_in": "r²SCAN", "starting_structure": "a calculated one from the Alexandria database"}, "ground_state": {"method": "r²SCAN", "program": "dft", "energy_above_hull_meV_per_atom": 3, "band_gap_eV": 1.72, "band_gap_with_spin_orbit_eV": 1.67, "magnetic_order": "none"}, "run_times": {"this_property": ["HSE06 single point with band energies (15 atoms, 3×3×3 k-mesh, bands at 3 k-points): 27 s on 16 vCPUs (AMD EPYC).", "HSE06 single point (15 atoms, 16 k-points): 7 s on 16 vCPUs (AMD EPYC).", "HSE06+SOC single point (15 atoms, 16 k-points): 75 s on 16 vCPUs (Intel Xeon).", "Together these used 29 vCPU-minutes."]}}